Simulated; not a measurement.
{"formula": "Yb5Re2O12", "space_group": "C2/m", "property": "magnetic ground state among collinear orders", "method": {"name": "r²SCAN", "program": "dft", "known_error": "On compounds of Ce, Yb and the actinides in our tests, it told rightly whether a magnet has a net moment or is an antiferromagnet in 29 of 41, and gave moments to 30 of 43 that have no magnetic order. Its competing phases and elements may have used any of our builds. Put on one zero, their energies agreed within 0.13 meV per atom in nine of ten, but about one magnetic run in fifty ended in another state."}, "notes": ["The moments are spins alone, and a site's is that within a sphere whose radius is about 0.4 of its atom's shortest bond.", "A label such as Yb1 counts that element's sites, in the structure's order.", "The values with spin–orbit coupling rest on a further run, with no atom moved and the spins started along c. All the others leave it out.", "r²SCAN binds trivalent Yb too weakly, by about 0.6 eV for each Yb atom beyond its usual error, and divalent YbCl₂ by 0.4, in our tests against measurement. It also puts Yb's filled 4f levels too high, which narrows the gap of a compound of divalent Yb or closes it.", "r²SCAN can give a metal moments that are too large, or that the real one lacks, and can choose the wrong order."], "caution": "Some of these results are doubtful; see the notes after them.", "values": {"magnetic_order": "ferromagnetic", "kind_of_order_is_decided_in_this_method": false, "net_moment_μB_per_formula_unit": 4.0, "magnetisation_T": 0.19, "site_moments_μB": {"Yb1": 0.82, "Yb2": 0.82, "Yb3": 0.77, "Re": -0.05, "O3": 0.04}, "spin_polarisation_at_fermi_level_percent": -93, "whole_band_gap_of_the_insulating_spin_eV": 0.37, "with_spin_orbit": {"sizes_of_spin_moments_μB": {"Yb": 0.72}, "net_spin_moment_μB_per_formula_unit": 3.54}, "without_it_on_the_same_k_points": {"sizes_of_spin_moments_μB": {"Yb": 0.8}, "net_spin_moment_μB_per_formula_unit": 4.0}, "list_of_orders": [{"order": "parallel spins", "energy_meV_per_magnetic_atom": 0}, {"order": "spins opposed in none of the Yb2–Yb3 pairs at 3.46 Å, none of the Yb2–Yb2 pairs at 3.47 Å, all of the Yb1–Yb2 pairs at 3.53 Å and none of the Yb2–Yb3 pairs at 4.42 Å", "energy_meV_per_magnetic_atom": 1.3}, {"order": "spins opposed in none of the Yb2–Yb3 pairs at 3.46 Å, all of the Yb2–Yb2 pairs at 3.47 Å, all of the Yb1–Yb2 pairs at 3.53 Å and none of the Yb2–Yb3 pairs at 4.42 Å", "energy_meV_per_magnetic_atom": 2.4}, {"order": "spins opposed in none of the Yb2–Yb3 pairs at 3.46 Å, none of the Yb2–Yb2 pairs at 3.47 Å, half of the Yb1–Yb2 pairs at 3.53 Å and all of the Yb2–Yb3 pairs at 4.42 Å", "energy_meV_per_magnetic_atom": 7.6}]}, "structure": {"cell": {"a": 12.239, "b": 5.577, "c": 7.462, "beta": 108.13}, "sites": [["Yb", "2a", 0, 0, 0], ["Yb", "4i", 0.3034, 0, 0.1381], ["Yb", "4i", 0.3164, 0, 0.6816], ["Re", "4h", 0, 0.2151, 0.5], ["O", "4i", -0.0001, 0, 0.7065], ["O", "4i", 0.4981, 0, 0.3224], ["O", "8j", 0.1539, 0.2519, 0.0736], ["O", "8j", 0.1626, 0.2501, 0.5816]], "relaxed_in": "r²SCAN", "starting_structure": "a calculated one from the Alexandria database"}, "ground_state": {"method": "r²SCAN", "program": "dft", "energy_above_hull_meV_per_atom": 0}, "notes_on_the_results": {"notes": ["By their coarse meshes of k-points, the list's energies can be several meV off.", "The polarisation is averaged over about 0.1 eV, and is negative since it favours the minority spin.", "The magnetic order is undecided, since the lowest states are too close to rank with confidence. One of them has a net moment of 2.3 μB per formula unit, and the values are for another. The pairs that O bridges at over 140° are Yb–O–Yb at 4.42 Å (146°).", "This is the lowest state found from 17 collinear starts. The list's distances and energies, per Yb, are from rougher runs with fewer k-points, on the structure relaxed from parallel spins. With the full k-points, and relaxed only where that promised a gain, the best other state lies 1.2 meV per Yb higher. The list leaves out further states, from +7.6 up.", "It is a half-metal, with its gap in the majority spin. The polarisation's average reaches an edge of that gap, so the polarisation isn't a half-metal's 100% in the other spin, and the crystal may only be near one.", "With an open 4f shell on Yb, the crystal may really have a gap: in our tests r²SCAN left none in NaYbS₂, to which HSE06 gave 2.2 eV."]}}